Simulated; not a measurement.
{"formula": "MoGa5", "space_group": "R-3c", "property": "relaxed structure and formation energy", "method": {"name": "r²SCAN", "program": "dft", "known_error": "On alloys and other crystals with few anions or none in our tests, it missed measured formation enthalpies by 0.05 eV per atom and volumes by 1.5% on average. Its competing phases and elements may have used any of our builds. Put on one zero, their energies agreed within 0.13 meV per atom in nine of ten, but about one magnetic run in fifty ended in another state."}, "notes": ["A learned potential took the relaxation's first steps, and DFT finished it. No distortion of lower symmetry was looked for, except any that an order of spins or orbitals brings, so the crystal may be unstable against one.", "The hull is built from a list of measured and predicted phases of these elements, in the same method. Most of those were relaxed by a learned potential and then loosely by DFT, which in a few left the potential's cell as it was.", "In our tests the cohesive energies of 22 transition metals missed by 0.4 eV per atom on average, and a compound carries its elements' errors in proportion.", "The states at the Fermi level are averaged over about 0.1 eV.", "A label such as Ga1 counts that element's sites, in the structure's order.", "The formation energy is relative to bcc Mo and α-Ga."], "caution": "Some of these results are doubtful; see the notes after them.", "structure": {"cell": {"a": 5.083, "c": 25.39}, "sites": [["Mo", "6b", 0, 0, 0], ["Ga", "12c", 0, 0, 0.1735], ["Ga", "18e", 0.3679, 0, 0.25]], "relaxed_in": "r²SCAN", "before_relaxation": {"source": "a calculated one from the Alexandria database", "space_group": "R-3c", "cell": {"a": 5.118, "c": 25.827}, "sites": [["Mo", "6b", 0, 0, 0], ["Ga", "12c", 0, 0, 0.1732], ["Ga", "18e", 0.366, 0, 0.25]]}}, "values": {"formation_energy_eV_per_atom": -0.04, "energy_above_hull_meV_per_atom": 106, "cohesive_energy_eV_per_atom": 3.34, "band_gap_eV": 0.0, "states_at_fermi_level_per_eV_per_atom": 0.21, "unenhanced_sommerfeld_coefficient_mJ_per_K2_per_mol_of_atoms": 0.5, "density_g_per_cm3": 7.8, "volume_Å3_per_atom": 15.78, "magnetic_order": "none", "dimensions_of_bonding": 3, "is_polar": false, "nearest_neighbours_Å": {"Mo–Ga": 2.66, "Ga–Ga": 2.7}, "neighbours": {"Mo": "12 Ga (6 at 2.66 and 6 at 2.94 Å) [cuboctahedron]", "Ga1": "9 Ga (3 at 2.70, 3 at 2.80 and 3 at 2.96 Å) and 3 Mo at 2.94 Å [cuboctahedron]", "Ga2": "2 Mo at 2.66 Å and 10 Ga (2 at 2.70, 6 at 2.80 and 2 at 3.24 Å) [anticuboctahedron]"}, "lowest_mixture_of_other_formulas": [{"formula": "MoGa4", "space_group": "Im-3m", "share_of_atoms": 0.833, "formation_energy_eV_per_atom": -0.175, "structure_is_by_analogy": true}, {"formula": "Ga", "share_of_atoms": 0.167}], "energy_above_that_mixture_meV_per_atom": 106}, "notes_on_the_results": {"notes": ["Learned potentials relaxed some other structures of this formula and put them higher, and DFT didn't calculate them, so one may still be lower. The nearest is in space group P6_322, and is estimated to lie about 30 meV per atom higher.", "The relaxed crystal is itself among the listed phases, one built by analogy with a form of MoAl₅.", "No lower state came from starting with parallel or opposed spins."]}, "run_times": {"relaxation_and_ground_state": ["The learned potential PET-MAD, first guess at the structure, which DFT may not use (12 atoms): 9 s on 4 vCPUs (Intel Xeon).", "r²SCAN single point, 6 runs (12 atoms): from 9 s (49 k-points, spin-polarised) to 15 s (196 k-points, spin-polarised, light settings) on 4 vCPUs (AMD EPYC), summing to 69 s.", "r²SCAN single point, 4 runs (spin-polarised, light settings): from 6 s (12 atoms, 196 k-points) to 21 s (24 atoms, 128 k-points) on 16 vCPUs, summing to 59 s.", "r²SCAN relaxation, 2 runs (12 atoms, 5 steps): 4 s (242 k-points) and 10 s (500 k-points) on 16 vCPUs (AMD EPYC).", "r²SCAN single point with band energies (12 atoms, 256 k-points, bands at 150 k-points): 19 s on 16 vCPUs (Intel Xeon).", "Together these used 30 vCPU-minutes."]}}